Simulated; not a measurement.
{"formula": "Na3Y(CO3)3", "space_group": "Ama2", "property": "surface energy and band edges", "of": {"face": "(0 3 1)", "terminations": ["O, with Na at 0.08 Å, 2 O at 0.23 Å, Na at 0.62 Å, YC2O2 (out of YC3O2) at 0.94 Å, 4 O at 1.13 Å, C at 1.27 Å, 2 O at 1.49 Å, 2 C (out of C2O2) at 1.71 Å and O at 1.86 Å beneath it as cut", "2 O (out of C2O2), with C (out of YC3O2) at 0.64 Å and Na at 1.75 Å beneath it as cut"]}, "method": {"name": "r²SCAN on a slab", "program": "dft"}, "notes": ["The cut isn't flat, but goes round some atoms.", "The cut breaks 20.5 Na–O (2.30 to 3.01 Å) and 5.1 Y–O (2.37 to 2.47 Å) bonds per nm², for the two new faces together.", "The slab's two sides differ, so its energy and stress are their means, and any pair of numbers is in the order of the terminations.", "The slab is bare and stoichiometric. A learned potential (PET-OMat) chose its cut.", "The remaining notes are on the crystal's structure and ground state.", "The gap in r²SCAN is typically 20 to 30% too narrow, by our tests."], "caution": "Some of these results are doubtful; see the notes after them.", "values": {"mean_surface_energy_J_per_m2": null, "ionisation_energy_eV": null, "electron_affinity_eV": null}, "structure": {"cell": {"a": 9.85, "b": 10.883, "c": 7.03}, "sites": [["Na", "4a", 0, 0, 0], ["Na", "4b", 0.25, 0.0189, 0.3154], ["Na", "4b", 0.25, 0.2967, 0.4292], ["Y", "4b", 0.25, 0.2281, 0.9279], ["C", "4b", 0.25, 0.0129, 0.7019], ["C", "8c", 0.0016, 0.293, 0.7553], ["O", "4b", 0.25, 0.0116, 0.888], ["O", "4b", 0.25, 0.1183, 0.6208], ["O", "4b", 0.25, 0.4126, 0.1079], ["O", "8c", 0.0135, 0.191, 0.8434], ["O", "8c", 0.1099, 0.3586, 0.732], ["O", "8c", 0.1139, 0.1686, 0.1957]], "relaxed_in": "r²SCAN", "starting_structure": "a measured one from the Crystallography Open Database", "slab": {"atoms": 192, "thickness_A": 19.3, "surface_cell": {"a": 9.85, "b": 11.87, "gamma": 90.0}}}, "ground_state": {"method": "r²SCAN", "program": "dft", "energy_above_hull_meV_per_atom": 0, "magnetic_order": "none"}, "notes_on_the_results": {"notes": ["As cut, the slab has an electric field inside, from a polar cut or from charge that passes between its sides, and it wasn't relaxed. Another termination of this face needn't have one. Such a field tilts a slab's levels, and makes its energy depend on its thickness. So its figures are unreliable, and none is given as a value."], "on_the_method": {"known_error": "None applies, since it gives no value."}}, "run_times": {"this_property": ["The learned potential PET-OMat, first guess at the structure, which DFT may not use (32 atoms): 13 s on 4 vCPUs (AMD EPYC).", "The learned potential PET-OMat, screening and relaxations of candidate slabs, 5 runs (at most 128 atoms): from 2.8 min (1 face) to 14 min (12 faces) on 16 vCPUs, summing to 32 min.", "r²SCAN single point, 10 runs: from 15 s (64 atoms, 4 k-points, cell with vacuum) to 9.4 min (128 atoms, 45 k-points, cell with vacuum) on 16 vCPUs (Intel Xeon), summing to 29 min.", "r²SCAN single point, 5 runs (32 atoms): from 29 s (45 k-points) to 53 s (56 k-points) on 4 vCPUs (Intel Xeon), summing to 3.2 min.", "r²SCAN relaxation in a fixed cell, 2 runs (6 k-points, cell with vacuum, 6 steps): 49 s (64 atoms) and 85 s (96 atoms) on 16 vCPUs (Intel Xeon).", "r²SCAN single point with band energies (96 atoms, 9 k-points, bands at 14 k-points, cell with vacuum): 1.8 min on 16 vCPUs (Intel Xeon).", "r²SCAN single point with band energies, 2 runs (32 atoms, bands at 1 k-point): 16 s (18 k-points) and 17 s (24 k-points) on 4 vCPUs (Intel Xeon).", "HSE06 single point with band energies (32 atoms, 18 k-points, bands at 4 k-points): 47 s on 16 vCPUs (Intel Xeon).", "HSE06 single point (64 atoms, 4 k-points, cell with vacuum): 81 s on 16 vCPUs (Intel Xeon).", "Together these used 18 vCPU-hours.", "These runs were for 5 cuts of its faces together."]}}